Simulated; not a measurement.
{"series": "Permittivity and gap: Ruddlesden–Popper Sr₃Ti₂O₇ with n times 1 La for Sr and 1 Na for Sr, in the lowest arrangement found, stress-free", "what_changes": "the share", "about": "These values are gathered from the members' own records, and the series may have further members that aren't given here. A pair of members is compared in the methods that have both. The methods disagree on it if two put it in opposite orders, each by more than any stated margin, and it's otherwise too close to tell if one is within that margin. Signs are counted likewise. A percentage is null where the mean size is within the margin. Agreement between methods doesn't show that they're right.", "quantities": [{"quantity": "1000 over the mean static permittivity", "methods_and_checks": [{"for": ["n = 0"], "about": "DFT in VASP at 0 K, in small ordered cells, from structures that the learned potential PET-MAD proposed. Each functional has its own relaxations. A ferroelectric cell's permittivity is that of one frozen domain. So a dopant or strain that makes it more polar can lower it here, and yet raise it at room temperature, by bringing the Curie point nearer. No such permittivity has a check against measurements. Of the checks against measurements that bear on such cells, r²SCAN+rVV10 passed 2 and missed 2, as the members' records say."}, {"for": ["n = 1 in 2 formula units, Sr₄LaNaTi₄O₁₄", "n = 2 in 2 formula units, Sr₂La₂Na₂Ti₄O₁₄"], "about": "DFT in VASP at 0 K, in small ordered cells, from structures that the learned potential PET-MAD proposed. Each functional has its own relaxations. A ferroelectric cell's permittivity is that of one frozen domain. So a dopant or strain that makes it more polar can lower it here, and yet raise it at room temperature, by bringing the Curie point nearer. No such permittivity has a check against measurements. Of the checks against measurements that bear on such cells, r²SCAN+rVV10 passed 2 and missed 3, as the members' records say. It missed the check of changes with doping and alloying. A doped cell is one arrangement in one shape of cell, either of which can decide the sign of a change."}], "members": [{"member": "n = 0", "r²SCAN+rVV10": 9.9, "PBEsol": 7.2, "LDA": 11.2}, {"member": "n = 1 in 2 formula units, Sr₄LaNaTi₄O₁₄", "note": "By formal charges, its ions' shifts give a polarisation in µC/cm² of 6.7 in r²SCAN+rVV10, 7.2 in PBEsol and 6.9 in the LDA. Its own record lists a doubt.", "r²SCAN+rVV10": 11.8, "PBEsol": 11.1, "LDA": 14.4}, {"member": "n = 2 in 2 formula units, Sr₂La₂Na₂Ti₄O₁₄", "note": "As the cell repeats, its remaining Sr atoms form endless sheets of sites under 4 Å apart. By formal charges, its ions' shifts give a polarisation in µC/cm² of 10.7 in r²SCAN+rVV10, 11.9 in PBEsol and 11.9 in the LDA. Its own record lists a doubt.", "r²SCAN+rVV10": 18.2, "PBEsol": 15.4, "LDA": 18.3}], "agreement": {"margin": 0.4, "all methods": {"on_each_member's_sign": {"agree": 3, "disagree": 0}, "on_each_pair's_order": {"agree": 3, "disagree": 0}}, "PBEsol against r²SCAN+rVV10": {"on_each_member's_sign": {"agree": 3, "disagree": 0}, "on_each_pair's_order": {"agree": 3, "disagree": 0}, "mean_difference": -2.07, "mean_absolute_difference_as_percent_of_the_mean_size": 15.5, "mean_absolute_difference_in_changes_between_members_as_percent_of_their_mean_size": 25.3}, "LDA against r²SCAN+rVV10": {"on_each_member's_sign": {"agree": 3, "disagree": 0}, "on_each_pair's_order": {"agree": 3, "disagree": 0}, "mean_difference": 1.33, "mean_absolute_difference_as_percent_of_the_mean_size": 10.0, "mean_absolute_difference_in_changes_between_members_as_percent_of_their_mean_size": 30.1}}}, {"quantity": "the permittivity between fields of ±1 MV/cm along the most polarisable axis", "methods_and_checks": [{"for": ["n = 0"], "about": "DFT in VASP at 0 K, in small ordered cells, from structures that the learned potential PET-MAD proposed. Each functional has its own relaxations. Of the checks against measurements that bear on such cells, r²SCAN+rVV10 passed none and missed 1, as the members' records say."}, {"for": ["n = 1 in 2 formula units, Sr₄LaNaTi₄O₁₄", "n = 2 in 2 formula units, Sr₂La₂Na₂Ti₄O₁₄"], "about": "DFT in VASP at 0 K, in small ordered cells, from structures that the learned potential PET-MAD proposed. Each functional has its own relaxations. Of the checks against measurements that bear on such cells, r²SCAN+rVV10 passed none and missed 1, as the members' records say. A doped cell is one arrangement in one shape of cell, either of which can decide the sign of a change."}], "members": [{"member": "n = 0", "r²SCAN+rVV10": 113.0, "PBEsol": 136.0, "LDA": 106.0}, {"member": "n = 1 in 2 formula units, Sr₄LaNaTi₄O₁₄", "note": "Its own record lists a doubt.", "r²SCAN+rVV10": 124.0, "PBEsol": 125.0, "LDA": 96.4}, {"member": "n = 2 in 2 formula units, Sr₂La₂Na₂Ti₄O₁₄", "note": "As the cell repeats, its remaining Sr atoms form endless sheets of sites under 4 Å apart. Its own record lists a doubt.", "r²SCAN+rVV10": 71.0, "PBEsol": 83.4, "LDA": 69.8}], "agreement": {"margin": 3.2, "all methods": {"on_each_member's_sign": {"agree": 3, "disagree": 0}, "on_each_pair's_order": {"agree": 2, "disagree": 1}}, "PBEsol against r²SCAN+rVV10": {"on_each_member's_sign": {"agree": 3, "disagree": 0}, "on_each_pair's_order": {"agree": 2, "disagree": 1}, "mean_difference": 12.1, "mean_absolute_difference_as_percent_of_the_mean_size": 11.8, "mean_absolute_difference_in_changes_between_members_as_percent_of_their_mean_size": 41.5}, "LDA against r²SCAN+rVV10": {"on_each_member's_sign": {"agree": 3, "disagree": 0}, "on_each_pair's_order": {"agree": 2, "disagree": 1}, "mean_difference": -11.9, "mean_absolute_difference_as_percent_of_the_mean_size": 11.6, "mean_absolute_difference_in_changes_between_members_as_percent_of_their_mean_size": 49.8}}}, {"quantity": "the gap, in eV", "methods_and_checks": [{"for": ["n = 0"], "about": "DFT in VASP at 0 K, in small ordered cells, from structures that the learned potential PET-MAD proposed. Each functional has its own relaxations, but for the hybrids and any G₀W₀, which are on the r²SCAN+rVV10 structures. Of the checks against measurements that bear on such cells, HSE06 passed 1 and missed none, as the members' records say."}, {"for": ["n = 1 in 2 formula units, Sr₄LaNaTi₄O₁₄", "n = 2 in 2 formula units, Sr₂La₂Na₂Ti₄O₁₄"], "about": "DFT in VASP at 0 K, in small ordered cells, from structures that the learned potential PET-MAD proposed. Each functional has its own relaxations, but for the hybrids and any G₀W₀, which are on the r²SCAN+rVV10 structures. Of the checks against measurements that bear on such cells, HSE06 passed 1 and missed none, as the members' records say. A doped cell is one arrangement in one shape of cell, either of which can decide the sign of a change."}], "members": [{"member": "n = 0", "r²SCAN+rVV10": 2.35, "PBEsol": 1.92, "LDA": 1.91, "HSE06": 3.47, "dielectric-dependent hybrid": 3.61}, {"member": "n = 1 in 2 formula units, Sr₄LaNaTi₄O₁₄", "note": "Its own record lists a doubt.", "r²SCAN+rVV10": 2.51, "PBEsol": 2.13, "LDA": 2.11, "HSE06": 3.66, "dielectric-dependent hybrid": 3.82}, {"member": "n = 2 in 2 formula units, Sr₂La₂Na₂Ti₄O₁₄", "note": "As the cell repeats, its remaining Sr atoms form endless sheets of sites under 4 Å apart. Its own record lists a doubt.", "r²SCAN+rVV10": 2.72, "PBEsol": 2.36, "LDA": 2.33, "HSE06": 3.87, "dielectric-dependent hybrid": 4.08}], "agreement": {"margin": 0.02, "all methods": {"on_each_member's_sign": {"agree": 3, "disagree": 0}, "on_each_pair's_order": {"agree": 3, "disagree": 0}}, "PBEsol against r²SCAN+rVV10": {"on_each_member's_sign": {"agree": 3, "disagree": 0}, "on_each_pair's_order": {"agree": 3, "disagree": 0}, "mean_difference": -0.39, "mean_absolute_difference_as_percent_of_the_mean_size": 15.4, "mean_absolute_difference_in_changes_between_members_as_percent_of_their_mean_size": 18.9}, "LDA against r²SCAN+rVV10": {"on_each_member's_sign": {"agree": 3, "disagree": 0}, "on_each_pair's_order": {"agree": 3, "disagree": 0}, "mean_difference": -0.41, "mean_absolute_difference_as_percent_of_the_mean_size": 16.2, "mean_absolute_difference_in_changes_between_members_as_percent_of_their_mean_size": 13.5}, "HSE06 against r²SCAN+rVV10": {"on_each_member's_sign": {"agree": 3, "disagree": 0}, "on_each_pair's_order": {"agree": 3, "disagree": 0}, "mean_difference": 1.14, "mean_absolute_difference_as_percent_of_the_mean_size": 45.1, "mean_absolute_difference_in_changes_between_members_as_percent_of_their_mean_size": 8.1}, "dielectric-dependent hybrid against r²SCAN+rVV10": {"on_each_member's_sign": {"agree": 3, "disagree": 0}, "on_each_pair's_order": {"agree": 3, "disagree": 0}, "mean_difference": 1.31, "mean_absolute_difference_as_percent_of_the_mean_size": 51.8, "mean_absolute_difference_in_changes_between_members_as_percent_of_their_mean_size": 27.0}}}]}